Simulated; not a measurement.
{"formula": "CaSbF5", "space_group": "C2/c", "property": "effective masses", "method": {"name": "r²SCAN without spin–orbit coupling or phonons, as the bare bands' conductivity masses, averaged over each edge's carriers at 300 K", "program": "The DFT code and BoltzTraP2 26.3.1", "known_error": "In our tests against HSE06 with spin–orbit coupling, r²SCAN's mean masses were 8% off for the electrons of 12 semiconductors and 13% off for the holes of nine, which were mostly too light."}, "notes": ["A carrier's mass is the harmonic mean over directions.", "The distance to the next band is the least at one k-point, among the states within 0.1 eV of the edge.", "Spin–orbit coupling on its heavy atoms can change the masses markedly.", "Values are capped at 50 mₑ. A heavier mass is only rough, and the interpolation's noise can make it far too light.", "Coordinates of k are in the reciprocal axes of the conventional cell.", "The remaining notes are on the crystal's structure and ground state.", "The gap of a halide in r²SCAN is typically 25 to 35% too narrow, by our tests."], "structure": {"cell": {"a": 9.559, "b": 7.002, "c": 8.188, "beta": 114.83}, "sites": [["Ca", "4e", 0, 0.4687, 0.25], ["Sb", "4a", 0, 0, 0], ["F", "4e", 0, 0.1317, 0.25], ["F", "8f", 0.0108, 0.3111, 0.9615], ["F", "8f", 0.2454, 0.0269, 0.6304]], "relaxed_in": "r²SCAN", "starting_structure": "a calculated one from the Materials Project"}, "values": {"electron_mass_mₑ": 1.6, "electron_masses_by_direction_mₑ": {"along c": 0.63, "along b": 4.3, "normal to the bc plane": "over 50"}, "electron_density_of_states_mass_mₑ": 5.3, "effective_density_of_conduction_states_at_300_K_per_cm3": 3e+20, "conduction_bottom_at": "near k = (0, 0.5, 0)", "distance_to_the_next_conduction_band_eV": 1.15, "hole_mass_mₑ": 1.2, "hole_masses_by_direction_mₑ": {"along c": 0.9, "normal to the bc plane": 1.4, "along b": 1.7}, "hole_density_of_states_mass_mₑ": 1.9, "effective_density_of_valence_states_at_300_K_per_cm3": 6.7e+19, "valence_top_at": "near k = (0, 0.5, 0)", "distance_to_the_next_valence_band_eV": 0.64}, "ground_state": {"method": "r²SCAN", "program": "dft", "energy_above_hull_meV_per_atom": 164, "magnetic_order": "none"}, "notes_on_the_results": {"notes": ["Electrons, whose edge lies at a point near k = (0, 0.5, 0): 0.63 mₑ along c, 4.28 along b and 190 normal to the bc plane, with a harmonic mean of 1.65. Their density-of-states mass, with all bands and valleys, is 5.28 mₑ. At the edge's own wavevector, the next band lies 1.40 eV higher. Among the states within 0.1 eV of the edge, that vertical distance falls to about 1.15 eV.", "The remaining notes are on the crystal's structure and ground state.", "Another structure of this formula, one from the Materials Project in space group Cmcm, lies 153 meV per atom below the crystal."]}, "run_times": {"this_property": ["r²SCAN single point with band energies, 5 runs (14 atoms, 45 k-points): from 12 s (bands at 72 k-points) to 60 s (bands at 320 k-points) on 16 vCPUs (Intel Xeon), summing to 2.3 min.", "r²SCAN single point with band energies (14 atoms, 45 k-points, bands at 1 k-point): 12 s on 4 vCPUs (Intel Xeon).", "BoltzTraP2, band interpolation and Boltzmann transport (14 atoms, 2 bands, 580 irreducible k-points): 5 s on 4 vCPUs (Intel Xeon).", "Together these used 38 vCPU-minutes."]}}